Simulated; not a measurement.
{"formula": "In2TeSe2", "space_group": "I4_1md", "property": "relaxed structure and formation energy", "method": {"name": "r²SCAN+rVV10", "program": "dft", "known_error": "On compounds with a large volume per atom in our tests, it missed measured formation enthalpies by 0.06 eV per atom and volumes by 1.7% on average. Its competing phases and elements may have used any of our builds. Put on one zero, their energies agreed within 0.13 meV per atom in nine of ten, but about one magnetic run in fifty ended in another state."}, "notes": ["A learned potential took the relaxation's first steps, and DFT finished it. No distortion of lower symmetry was looked for, except any that an order of spins or orbitals brings, so the crystal may be unstable against one.", "The values with spin–orbit coupling rest on a further run, with no atom moved. All the others leave it out.", "The hull is built from a list of measured and predicted phases of these elements, in the same method. Most of those were relaxed by a learned potential and then loosely by DFT, which in a few left the potential's cell as it was.", "The formation energy is relative to fcc In, trigonal Te and trigonal Se.", "Our list of phases has no other structure of this formula, so none was compared.", "The gap in r²SCAN+rVV10 is typically 20 to 30% too narrow, by our tests.", "With spin–orbit coupling a gap in r²SCAN+rVV10 is usually too narrow, so it needn't be nearer the real one than the gap without."], "structure": {"cell": {"a": 7.698, "c": 11.441}, "sites": [["In", "8b", 0, 0.2301, 0], ["Te", "4a", 0, 0, 0.5944], ["Se", "8b", 0, 0.2458, 0.2265]], "relaxed_in": "r²SCAN+rVV10", "before_relaxation": {"source": "a calculated one, made by putting other elements into a structure from the Materials Project or the Crystallography Open Database and relaxing it with the learned potential PET-OMat", "space_group": "I4_1md", "cell": {"a": 7.908, "c": 11.764}, "sites": [["In", "8b", 0, 0.2294, 0], ["Te", "4a", 0, 0, 0.6009], ["Se", "8b", 0, 0.2513, 0.2238]]}}, "values": {"formation_energy_eV_per_atom": -0.58, "energy_above_hull_meV_per_atom": 9, "cohesive_energy_eV_per_atom": 3.22, "band_gap_eV": 1.77, "gap_is_direct": true, "least_direct_gap_eV": 1.77, "density_g_per_cm3": 5.05, "volume_Å3_per_atom": 33.9, "magnetic_order": "none", "formation_energy_with_spin_orbit_eV_per_atom": -0.579, "band_gap_with_spin_orbit_eV": 1.61, "least_direct_gap_with_spin_orbit_eV": 1.61, "dimensions_of_bonding": 3, "is_polar": true, "nearest_neighbours_Å": {"In–Se": 2.59, "In–Te": 2.74}, "neighbours": {"In": "3 Se (1 at 2.59 and 2 at 2.65 Å) and 1 Te at 2.74 Å [InSe₃Te, with angles of 95, 98, 116 and 128°]", "Te": "2 In at 2.74 Å (99° apart)", "Se": "3 In (1 at 2.59 and 2 at 2.65 Å)"}, "shortest_distances_of_other_pairs_Å": {"In–In": 3.54}, "lowest_mixture_of_other_formulas": [{"formula": "In2Se3", "space_group": "I4_1/amd", "share_of_atoms": 0.667, "formation_energy_eV_per_atom": -0.674, "structure_is_by_analogy": true}, {"formula": "In2Te3", "space_group": "Cc", "share_of_atoms": 0.333, "formation_energy_eV_per_atom": -0.42, "structure_is_from": "our own calculations"}], "energy_above_that_mixture_meV_per_atom": 9}, "notes_on_the_results": {"notes": ["Through its 1 Te and 3 Se, In shares an edge with 1 In, and corners with 5 In (In–Se/Te–In 98 to 99°).", "The relaxed crystal is itself among the listed phases, one built by analogy with a form of Ga₂TeSe₂.", "No moments survive from a start with parallel spins.", "The band gap is direct, at Γ."]}, "run_times": {"relaxation_and_ground_state": ["r²SCAN+rVV10 single point, 3 runs (10 atoms): from 5 s (16 k-points) to 21 s (5×5×5 k-mesh) on 4 vCPUs, summing to 42 s.", "r²SCAN+rVV10 relaxation (10 atoms, 3×3×3 k-mesh, 7 steps): 21 s on 4 vCPUs (Intel Xeon 6975P-C).", "r²SCAN+rVV10 single point with band energies, 2 runs (10 atoms, 3×3×3 k-mesh): 8 s (bands at 3 k-points) and 17 s (bands at 42 k-points) on 4 vCPUs (AMD EPYC 9R45).", "r²SCAN+rVV10+SOC single point with band energies (10 atoms, 16 k-points, bands at 8 k-points): 21 s on 4 vCPUs (AMD EPYC 9R45).", "r²SCAN+rVV10+SOC single point with band energies (10 atoms, 16 k-points, with a search for the band edges over many further k-points): 16 s on 16 vCPUs (AMD EPYC).", "Together these used 12 vCPU-minutes."]}}